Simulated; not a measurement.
{"formula": "YZnGa", "space_group": "P-6m2", "property": "electric field gradients and quadrupole couplings", "method": {"name": "r²SCAN", "program": "dft", "known_error": "In our tests on 74 crystals, 83 quadrupole couplings of various elements lay typically 10% from the measured ones, and within 25% four times in five, though small ones can be far off."}, "notes": ["The gradients are for atoms at rest. Vzz is the tensor's principal value of largest size. A coupling is the size of eQVzz/h, for the isotope's tabulated quadrupole moment Q (Stone, IAEA, INDC(NDS)-0833, 2021)."], "caution": "Some of these results are doubtful; see the notes after them.", "values": {"sites": {"Y": {"Vzz_1e21_V_per_m2": -1.79, "asymmetry": 0.0}, "Zn": {"Vzz_1e21_V_per_m2": 5.33, "asymmetry": 0.0, "isotope": "67Zn", "quadrupole_coupling_size_MHz": 15.7, "highest_NQR_line_MHz": 4.72}, "Ga": {"Vzz_1e21_V_per_m2": 7.17, "asymmetry": 0.0, "Vzz_axis": "along c", "isotope": "69Ga", "quadrupole_coupling_size_MHz": 29.7, "highest_NQR_line_MHz": 14.8}}}, "structure": {"cell": {"a": 4.348, "c": 3.676}, "sites": [["Y", "1a", 0, 0, 0], ["Zn", "1d", "1/3", "2/3", 0.5], ["Ga", "1f", "2/3", "1/3", 0.5]], "relaxed_in": "r²SCAN", "starting_structure": "a calculated one from the Alexandria database"}, "ground_state": {"method": "r²SCAN", "program": "dft", "energy_above_hull_meV_per_atom": 39, "magnetic_order": "none"}, "notes_on_the_results": {"notes": ["By Löwdin's projections, Ga's p orbital along the axis of Vzz holds 0.87 electrons, and the two across it 1.06 each on average. These counts move charge from anions to cations, so they compare only between sites with like neighbours, and to about 0.03 electron. In our tests an imbalance of under 0.2 electron followed the gradient poorly.", "At Y and Zn, a coarser mesh of k-points may change the gradient by up to a quarter, or by 0.04 × 10²¹ V/m² where it is small.", "The remaining notes are on the crystal's structure and ground state.", "The crystal lies 39 meV per atom above another structure of this formula, one built by analogy with a form of ErZnGa, in space group P6_3mc.", "Another structure of this formula, one from the Materials Project in space group P6_3/mmc, lies 14 meV per atom below the crystal."]}, "run_times": {"this_property": ["r²SCAN single point with electric field gradients (3 atoms, 20,280 k-points): 15 s on 16 vCPUs (Intel Xeon).", "r²SCAN single point with electric field gradients (3 atoms, 7,942 k-points): 35 s on 4 vCPUs (Intel Xeon).", "r²SCAN single point (3 atoms, 4,050 k-points): 27 s on 4 vCPUs (Intel Xeon).", "Together these used 8.1 vCPU-minutes."]}}